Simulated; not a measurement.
{"formula": "NiPdO3", "space_group": "Imm2", "property": "magnetic moments under pressure", "method": {"name": "r²SCAN+U (U = 2.4 eV on Ni), from cells of slightly less and more volume with the shape and atoms relaxed, at 0 K", "program": "dft", "known_error": "In our tests of r²SCAN on three strongly magnetic metals, the net moment's fall with pressure was within 12% of the measured one in two of them, but three times too small in YFe₂, and in 29 crystals whose d ln m/d ln V was 1 or more, another meta-GGA found no magnetic order in half, and typically differed by a factor of two in the rest."}, "notes": ["The remaining notes are on the crystal's structure and ground state.", "r²SCAN+U can choose the wrong magnetic order, or give one to a crystal that really has none."], "caution": "The crystal's structure or ground state is in some doubt; see the notes after the results.", "values": {"log_moment_slope_with_log_volume": 0.03, "hydrostatic_bulk_modulus_GPa": 156}, "structure": {"cell": {"a": 2.988, "b": 3.971, "c": 9.248}, "sites": [["Ni", "2a", 0, 0, 0], ["Pd", "2a", 0, 0, 0.309], ["O", "2b", 0, 0.5, 0.3548], ["O", "2b", 0, 0.5, 0.6619], ["O", "2b", 0, 0.5, 0.9554]], "relaxed_in": "r²SCAN+U (U = 2.4 eV on Ni)", "starting_structure": "a calculated one from the Alexandria database"}, "ground_state": {"method": "r²SCAN+U", "program": "dft", "energy_above_hull_meV_per_atom": 123, "magnetic_order": "antiferromagnetic"}, "notes_on_the_results": {"notes": ["With 2% less and more volume (steps of 0.02 in ln V), and the shape and atoms relaxed, in the same magnetic order, the pressure changes by +3.28 and −2.97 GPa, which is a bulk modulus of 156 GPa. Each 1% of volume changes a by 0.26%, b by 0.28% and c by 0.46%.", "The integral of the spin density's size, which is 0.39 μB per atom, changes by −0.07% when squeezed and by +0.04% when stretched, so d ln m/d ln V is 0.03.", "The remaining notes are on the crystal's structure and ground state.", "The crystal lies 123 meV per atom above another structure of this formula, one built by analogy with a form of NiVO₃, in space group R-3.", "The crystal comes out as a metal with its U, which suits insulators: a U favours moments, and an order of charges or orbitals that would open a gap can be missed."]}, "run_times": {"this_property": ["r²SCAN+U relaxation in a fixed cell, 7 runs (10 atoms, 864 k-points, spin-polarised): from 46 s (1 step) to 2.5 min (5 steps) on 16 vCPUs (Intel Xeon), summing to 10 min."]}}